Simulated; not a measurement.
{"formula": "CaWO4", "space_group": "I4_1/a", "property": "core-level binding energy in X-ray photoemission", "of": {"line": "O 1s"}, "method": {"name": "HSE06 without the valence electrons' spin–orbit coupling, with a core electron taken out of one atom in a supercell of 72 atoms, and the valence electrons relaxed (ΔSCF)", "program": "dft", "known_error": "In our tests without moments, this calculation in HSE06 missed 25 measured lines of B to Ti by 0.45 eV on average, mostly on the low side."}, "notes": ["The hole leaves the supercell charged. The DFT code adds 0.59 eV for its periodic images, with the electrons' permittivity of 3.6 that it gives in r²SCAN.", "Counted from the valence band's top, an energy tells as much of that top as of the atom's charge, and a spectrum that is counted from the Fermi level would lie higher.", "The energies are the calculation's own, with no measured line to set their scale. In the supercell, the DFT code's search for a lower state of the electrons was off. Satellites, vibrations and surfaces are left out.", "The remaining notes are on the crystal's structure and ground state.", "In a wide-gap oxide of Ti, V, Nb, Ta, Mo or W, the gap in r²SCAN is typically 0 to 15% below the measured edge of absorption, by our tests."], "values": {"binding_energy_from_the_valence_band_top_eV": 526.68, "counted_from": "the valence band's top"}, "structure": {"origin_choice": 2, "cell": {"a": 5.243, "c": 11.341}, "sites": [["Ca", "4a", 0, 0.25, 0.125], ["W", "4b", 0, 0.25, 0.625], ["O", "16f", 0.1535, 0.0087, 0.711]], "relaxed_in": "r²SCAN", "starting_structure": "a calculated one from the Materials Project"}, "ground_state": {"method": "r²SCAN", "program": "dft", "energy_above_hull_meV_per_atom": 0, "magnetic_order": "none"}, "notes_on_the_results": {"notes": ["The same calculation in plain r²SCAN gives 528.10 eV. Part of that difference is the core's own, and alike in all of the element's crystals.", "The remaining notes are on the crystal's structure and ground state.", "The crystal's relaxation began in space group C2/c with 12 atoms in the primitive cell, and ended within 0.03 Å of the higher symmetry of space group I4_1/a.", "An estimate puts this formula's other structure higher. It rests on a stored DFT result in the DFT code's r²SCAN+rVV10, shifted by a fit to the scale of the DFT code's r²SCAN. Only the shift depends on a structure that a learned potential relaxed."]}, "run_times": {"this_property": ["HSE06 single point (12 atoms, 36 k-points): 11 s on 16 vCPUs (AMD EPYC).", "r²SCAN DFPT permittivity and Born charges with their ground state (12 atoms, 60 k-points, 60-point k-mesh for the density and further k-points of its own for the field's response): 8 s on 16 vCPUs (Intel Xeon).", "pydefect, image-charge correction: 2 s on 4 vCPUs (AMD EPYC).", "HSE06 ΔSCF core-level binding energy from a ground state and a spin-polarised core-hole run (72 atoms, 6 k-points): 13 min on 32 vCPUs (AMD EPYC).", "r²SCAN single point (12 atoms, 36 k-points): 4 s on 4 vCPUs (AMD EPYC).", "r²SCAN ΔSCF core-level binding energy from a ground state and a spin-polarised core-hole run (72 atoms, 6 k-points): 76 s on 16 vCPUs (AMD EPYC).", "Together these used 7.6 vCPU-hours."]}}